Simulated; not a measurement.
{"formula": "YSbSe3", "space_group": "R-3", "property": "Bader charges", "method": {"name": "r²SCAN+rVV10, with Bader's analysis of the density", "program": "our DFT code", "known_error": "In our tests on over 100 crystals, our DFT code's and VASP's mean charges of an element differed by 0.01 e in the median, and by about 0.3 e at most, in perchlorates, where our DFT code's match a calculation with all the electrons."}, "notes": ["A Bader charge is not an oxidation state: in a salt it's usually smaller, and in an alloy it also counts how the atoms share the space.", "Our own script averages the atoms' charges, and gives any maximum of the density on a bond between two like atoms of a non-metal or metalloid to those atoms.", "The values leave out spin–orbit coupling.", "The remaining notes are on the crystal's structure and ground state.", "Without spin–orbit coupling, a narrow gap in r²SCAN+rVV10 of a compound of Sb, Te, Hg or Tl can be too wide as well as too narrow."], "structure": {"cell": {"a": 7.2, "c": 19.253}, "sites": [["Y", "6c", 0, 0, 0.1483], ["Sb", "6c", 0, 0, 0.3412], ["Se", "18f", 0.0014, 0.3011, 0.2488]], "relaxed_in": "r²SCAN+rVV10", "starting_structure": "a calculated one from the Alexandria database"}, "values": {"mean_charges_e": {"Y": 1.96, "Sb": 1.14, "Se": -1.03}, "mean_basin_volumes_Å3": {"Y": 15.7, "Sb": 22.3, "Se": 35.3}}, "ground_state": {"method": "r²SCAN+rVV10", "program": "our DFT code", "energy_above_hull_meV_per_atom": 94, "magnetic_order": "none"}, "notes_on_the_results": {"notes": ["The remaining notes are on the crystal's structure and ground state.", "Another structure of this formula, one from Alexandria in space group P2_1/m, lies 64 meV per atom below the crystal."]}, "run_times": {"this_property": ["Our DFT code, r²SCAN+rVV10 single point with Bader charges (10 atoms, 162 k-points): 33 s on 4 vCPUs (AMD EPYC)."]}}